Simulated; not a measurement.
{"formula": "Mn2Zn6Ga", "space_group": "Fmmm", "property": "altermagnetism and spin splitting", "method": {"name": "r²SCAN", "program": "dft", "known_error": "Its classing of a given order agreed with a second analysis for all 137 antiferromagnets in our tests, so it is as sure as the calculated order and structure."}, "notes": ["The remaining notes are on the crystal's structure and ground state.", "r²SCAN can give a metal moments that are too large, or that the real one lacks, and can choose the wrong order."], "structure": {"cell": {"a": 3.807, "b": 11.584, "c": 11.511}, "sites": [["Mn", "8h", 0, 0.3389, 0], ["Zn", "8i", 0, 0, 0.3288], ["Zn", "16m", 0, 0.169, 0.1665], ["Ga", "4a", 0, 0, 0]], "relaxed_in": "r²SCAN", "starting_structure": "a calculated one from the Alexandria database"}, "values": {"is_altermagnet": false, "largest_spin_moment_within_a_sphere_μB": 3.57}, "ground_state": {"method": "r²SCAN", "program": "dft", "energy_above_hull_meV_per_atom": 35, "magnetic_order": "antiferromagnetic"}, "notes_on_the_results": {"notes": ["In the calculated order, spins are parallel out to 5.33 Å, and opposed in 2/3 of the Mn–Mn pairs at 6.06 Å and in none at 6.10 Å. The real crystal's pattern can be another.", "It isn't an altermagnet, since a translation takes one spin's atoms to the other's, which makes the two spins' bands the same at every k-point. None of the orders that were searched is one."]}}